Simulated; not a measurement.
{"formula": "La2MgPtO6", "space_group": "P2_1/c", "property": "point defect", "of": {"defect": "Pt on Mg's site"}, "method": {"name": "r²SCAN supercell at one k-point, searched from several starting structures in PBEsol, relaxed in VASP, given its energies by single points in our DFT code, corrected for its size, and set against HSE06's band edges", "program": "VASP 6.6.1 for the supercells' structures, with our DFT code for their energies, our DFT code for the band edges and the permittivity, and pydefect 0.10.1 for the correction", "known_error": "This sort of defect wasn't checked systematically, but donors' levels deeper than 0.1 eV were 0.4 eV from measured ones on average, and anion vacancies' 0.6 eV; formation energies were 0.5 eV off for Schottky and Frenkel pairs, nearly all in halides, and a like calculation of neutral oxygen vacancies was 0.8 eV off. All those tests but the oxygen vacancies' had VASP's energies for the supercells, and not our DFT code's. The cells weren't relaxed again in our DFT code, which would usually change the energies only slightly. A capture's relaxation and emission peak are more sensitive to that."}, "notes": ["Charges from +4 to −2 were calculated, in a supercell of 80 atoms whose images lie 11.2 Å apart. There, at one mean-value k-point, away from Γ, VASP relaxed 27 defect structures with PBEsol, and then, with r²SCAN, the best at each charge that the defect held. A relaxation stops, often at its first step in the second functional, once it is predicted to gain under 4 meV more in the first or 8 meV in the second, and that gain is counted. One that runs out of steps may have up to 50 meV left. The size correction (after Kumagai and Oba) uses a static permittivity of 18.6 to 19.2 by axis.", "Where Pt has a partly filled d or f shell, its levels are less sure, since r²SCAN misplaces such a shell.", "The remaining notes are on the crystal's structure and ground state.", "In our tests on compounds of Rh, Ir, Pd, Pt or Au with oxygen or a halogen, the gap in r²SCAN was typically 30 to 50% narrower than HSE06's, which may itself be too wide."], "caution": "Some of these results are doubtful; see the notes after them.", "values": {"host_band_gap_eV": 3.9, "stable_charges": [2, 1, 0, -2], "transition_levels": [{"charges": "+2/+1", "above_valence_band_eV": 1.94, "below_conduction_band_eV": 1.96}, {"charges": "+1/0", "above_valence_band_eV": 2.18, "below_conduction_band_eV": 1.72}, {"charges": "0/-2", "above_valence_band_eV": 2.74, "below_conduction_band_eV": 1.16}], "formation_energy_with_fermi_level_at_valence_band_top_eV": {"+2": -1.76, "+1": 0.18, "0": 2.36, "-1": 5.3, "-2": 7.85}, "formation_energy_with_fermi_level_in_mid_gap_eV": 2.13, "growth_for_these_energies": {"favours_the_defect": "most", "chemical_potentials_from_elements_at_0_K_eV": {"Pt": null, "Mg": null}, "in_equilibrium_with": null}, "opposite_growth": {"chemical_potentials_from_elements_at_0_K_eV": {"Pt": -0.97, "Mg": -4.85}, "in_equilibrium_with": ["O₂ gas at 1000 K and 1 bar", "solid MgO from the Materials Project", "solid La₂O₃ from the Materials Project"], "adds_to_formation_energy_eV": 1.13}, "unpaired_electrons": {"+2": 0, "+1": 1, "0": 2, "-2": 0}, "capture_of_a_carrier": {"charge_before": 2, "captures": "electron", "zero_phonon_line_eV": 1.96, "relaxation_energy_eV": 0.53, "mean_phonon_energy_meV": 50, "huang_rhys_factor": null, "classical_barrier_to_nonradiative_capture_eV": null, "emission_peak_if_radiative_eV": 1.43, "emission_width_at_300_K_eV": 0.44}}, "structure": {"cell": {"a": 5.589, "b": 5.642, "c": 9.692, "beta": 125.23}, "sites": [["La", "4e", 0.2589, 0.0414, 0.7498], ["Mg", "2a", 0, 0, 0], ["Pt", "2d", 0.5, 0, 0.5], ["O", "4e", 0.1695, 0.0187, 0.2519], ["O", "4e", 0.2567, 0.7087, 0.0443], ["O", "4e", 0.3372, 0.2129, 0.0446]], "relaxed_in": "r²SCAN", "starting_structure": "a calculated one from the Open Quantum Materials Database"}, "ground_state": {"method": "r²SCAN", "program": "our DFT code", "energy_above_hull_meV_per_atom": 0, "magnetic_order": "none"}, "notes_on_the_results": {"notes": ["Aligned by the mean electrostatic potential, HSE06's valence-band top lies 0.86 eV below r²SCAN's, and its conduction-band bottom 0.48 eV above r²SCAN's, whose gap is 2.56 eV with the supercell's settings. These values leave out spin–orbit coupling, which narrows the ground state's gap by 0.09 eV. Unless it is said below, a deep level stays put while those edges move, so its depth changes by that edge's shift.", "The formation energies and levels are from single points in our DFT code with r²SCAN, at the same k-point, on the structures that VASP relaxed: the perfect cell's and the defect's at charges of +2, +1, 0, −1 and −2. The elements' energies are our DFT code's too, as the chemical potentials are. The structures, the spins, the orbitals that decide which states count and the relaxation that follows a capture are VASP's. So are r²SCAN's own gap and band edges above, and the energy by which the perfect crystal traps a carrier, which therefore compares only roughly with the energies here.", "The level (0/−2) takes more than one electron at once (negative U), and there the charge −1 lies 0.19 eV higher.", "At a charge of +2, it has 6 O at 2.04 Å, where Mg had 6 O at 2.06 Å. At a charge of +1, with one unpaired electron and 51% of the atoms' spin on one Pt, it has 6 O at 2.06 to 2.17 Å, where Mg had 6 O at 2.06 Å. At a charge of 0, with two unpaired electrons and 52% of the atoms' spin on one Pt, it has 6 O at 2.14 Å, where Mg had 6 O at 2.06 Å. At a charge of −2, it has 2 O at 1.99 Å, where Mg had 6 O at 2.06 Å (of which 4 O are now 2.44 to 3.11 Å away), and lies 1.2 Å off the site.", "At a charge of +2 the defect can capture an electron from the conduction-band bottom, which frees 1.96 eV. The atoms then move, by 2.4 amu^½ Å in mass-weighted distance, and give 0.53 eV to phonons, so the emission peaks at 1.43 eV. Of that relaxation, 0.18 eV is the correction for the cell's size, mostly for the ions' polarisation beyond it. The motion and its forces are only those within the cell. By the forces that set off that motion, the phonons' mean energy is 50 meV. That makes the band 0.38 eV wide at half its height in the cold, and 0.44 eV at 300 K. The classical barrier to capture and the Huang–Rhys factor are too sensitive to the small forces that were left on the initial structure to be given. Any error in HSE06's gap passes into these energies. Stiff modes rule the phonons' mean energy, so a Huang–Rhys factor made from it would be a lower bound. This isn't the light of a transition within Pt's own d or f shells, which wasn't calculated. The electron is taken from its band's edge, though by this method it first traps itself in this crystal, by 0.91 eV, which would lower the zero-phonon line by as much. In our tests in GaN, this method's emission peaks were 0.15 to 0.9 eV too low.", "O₂ is taken as no richer than at 1000 K and 1 bar, and all else is at 0 K. With the Fermi level less than 0.88 eV above the valence-band top its energy is below zero, so it would form until it had pushed the Fermi level back.", "The charge +1 is stable by only 0.12 eV, which is within this method's error, so it may not be stable at all. Each charge's spin was chosen at a k-point that splits degenerate levels, and in PBEsol unless another came close there, so a higher one may be the true one. Only the nearest neighbours are listed, so longer bonds may be left out. In such a compound of Pt, HSE06's gap may be too wide as well as too narrow, and the levels' depths err with it. The edges' error also passes into the formation energies of charged states, and of those with a shallow or localised carrier.", "A further or more stable competing phase may rule out the chemical potentials that this study found for its formation energies, so those potentials aren't given. The formation energies themselves would hardly change."]}, "run_times": {"this_property": ["Our DFT code, r²SCAN single point, 7 runs: from 13 s (20 atoms, 36 k-points) to 91 s (80 atoms, 1 k-point, spin-polarised, charged cell) on 4 vCPUs, summing to 5.6 min.", "Our DFT code, HSE06 single point with band energies (20 atoms, 32 k-points, bands at 1 k-point): 1.9 min on 16 vCPUs (AMD EPYC).", "Our DFT code, r²SCAN single point with band energies (20 atoms, 72 k-points, bands at 4 k-points): 22 s on 4 vCPUs (AMD EPYC).", "Our DFT code, r²SCAN DFPT Γ-point phonons, permittivity and Born charges with their ground state (20 atoms, 75 k-points, further k-points of its own for the field's response): 63 s on 16 vCPUs (AMD EPYC).", "pydefect, finite-size charge corrections, 26 runs: 1 to 3 s each on 4 vCPUs (Intel Xeon), summing to 53 s.", "Its runs, timed or not, include those on the perfect crystal, and any on an element, but not those behind its hull of competing phases."]}}